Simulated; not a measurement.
{"formula": "CsGdHgSe3", "space_group": "Cmcm", "property": "a lanthanide's 4f levels, the gap with them, and whether a valence holds", "method": {"name": "r²SCAN+U on the 4f shell, starting from the crystal as relaxed in r²SCAN+rVV10", "program": "our DFT code", "settings": {"U": 5, "valence": 3}, "run_in": "r²SCAN+U, with Gd³⁺ and U = 5 eV", "in_general": "The crystal is recalculated, unmoved, with U on the 4f electrons, their spins usually parallel, without spin–orbit coupling or multiplets. Gaps are mostly too narrow: at U = 5 eV, EuO gets 0.3 eV in its measured cell, against 0.9 measured (Steeneken, arXiv:1203.6771), and less if relaxed without U. Trivalent ions' 4f levels lie too low against anions' states (empty ones by 1.5–2.5 eV in four oxides), widening Ce³⁺'s gaps. Our DFT code or VASP gives the states and their weights on the 4f shell, and our own scripts steer the shell to its valence and read the levels from those weights.", "caveats": ["This method tends to put a trivalent ion's 4f levels too low against an anion's states. At U = 5 eV, measured gaps put that error at 1.5 to 2.5 eV for the empty levels of four oxides. Filled levels seem at least as far off, and the error may be different beside other anions.", "The U of 5 eV was chosen here among published values, partly by the measured gaps of the lanthanides' sesquioxides, which may have included this crystal."]}, "structure": {"cell": {"a": 4.27, "b": 15.812, "c": 11.096}, "sites": [["Cs", "4c", 0, 0.2564, 0.25], ["Gd", "4a", 0, 0, 0], ["Hg", "4c", 0, 0.5479, 0.25], ["Se", "4c", 0, 0.9395, 0.25], ["Se", "8f", 0, 0.3768, 0.5421]], "relaxed_in": "r²SCAN+rVV10", "starting_structure": "a measured one from the Crystallography Open Database"}, "values": {"band_gap_with_the_4f_electrons_by_r²SCAN+U_in_eV": 1.8, "position_of_the_highest_filled_4f_level_by_r²SCAN+U_in_eV": -7.6, "position_of_the_lowest_empty_4f_level_by_r²SCAN+U_in_eV": 4.4, "whether_the_4f_shell_keeps_its_valence_in_r²SCAN+U": true}, "notes_on_the_results": {"notes": ["4f levels: our DFT code calculated the crystal again in r²SCAN+U, with U − J = 5 eV on Gd's 4f electrons, which are in the valence, without spin–orbit coupling and without moving an atom. It started Gd as Gd³⁺, 4f⁷, with all 4f spins parallel.", "The shell keeps that count. Its empty orbitals take 0.03 electrons more, by mixing with the neighbours' states.", "The highest filled 4f level is centred 7.6 eV below the top of the filled states that are less than half 4f, and the lowest empty one 4.4 eV above that top. This method tends to put a trivalent ion's 4f levels too low against an anion's states. At U = 5 eV, measured gaps put that error at 1.5 to 2.5 eV for the empty levels of four oxides. Filled levels seem at least as far off, and the error may be different beside other anions.", "Band gap with the 4f electrons: 1.80 eV, from states that are 0% 4f to states that are 0% 4f.", "The spin moment on Gd is 7.04 μB, and the net spin moment 7.00 μB per formula unit."]}, "run_times": {"this_calculation": ["Our DFT code, r²SCAN+U ground state and band edges (12 atoms, 20 k-points, spin-polarised): 63 s on 16 vCPUs (Intel Xeon)."]}}